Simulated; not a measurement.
{"step": "Si–H + H in a bond of the channel → bare Si + H₂, in a cell of charge +1", "site": "a dangling bond on Si, backed by two O and one Si", "place": "1.4 Å into the amorphous SiO₂ from interface 1, strained Si₀.₇₅Ge₀.₂₅(110) under SiO₂", "stack": "SiO₂ on strained Si₀.₇₅Ge₀.₂₅(110)", "series": ["H that takes the H off one passivated site (at H123, a dangling bond on Si, backed by two O and one Si) in a stack of SiO₂ on strained Si₀.₇₅Ge₀.₂₅(110), by that H", "the step X–H + H in a bond of the channel → bare X + H₂, in a cell of charge +1 (X is the site's own atom), at the dangling bonds in a stack of SiO₂ on strained Si₀.₇₅Ge₀.₂₅(110)", "X–H + H in a bond of the channel → bare X + H₂, in a cell of charge +1 (X is the site's own atom), at the dangling bond that H123 leaves in a stack of SiO₂ on Si(110), and in stacks of the same bonding, by the channel's share of Ge"], "model": "The clean cell has 231 atoms and is 10.9 × 11.5 Å in the plane. It repeats 19 Å of Si₀.₇₅Ge₀.₂₅ and 12 Å of amorphous SiO₂, with no vacuum. In the plane the Si₀.₇₅Ge₀.₂₅ has r²SCAN's lattice constant of Si (a = 5.444 Å). The alloy has its share of Ge in each plane, at random, but its atoms that bond to the film's anions are all Si, and so are those that bear H. Its band edges are those of a 16-atom cell, which in r²SCAN lay within 0.06 eV (about 10% of the gap) of the mean of six random 64-atom ones. The film is one small, fully bonded network of about 2.3 g/cm³, which stands in for the glass. The channel's atoms with one, two and three bonds to O number 10, 1 and 0 at interface 1, and 10, 0 and 0 at interface 2. The cell has the bonds of a model of SiO₂ on Si(110). That is one of 48 networks that were annealed by switching bonds under a model of springs, with six H atoms on chosen sorts of site. The learned potential PET-MAD relaxed the lowest, and r²SCAN chose among eight for a low energy, a clean gap, a small field in the channel and a usual density. The cell was aged until 47 anneals and pushes with PET-MAD proposed nothing that r²SCAN put 0.01 eV lower. r²SCAN then relaxed its atoms and its period. A real interface has many local structures, and this is only one.", "method": "Plane-wave PAW DFT in our DFT code, with waves that fade out about a cutoff of 510 eV and end at 561, the one k-point (¼, ¼, ¼) and 0.01 eV of Gaussian smearing. A model of springs sketched routes for this step, with its possible partners and the sides from which they meet. A learned potential followed those, and proposed 2 routes. The meta-GGA r²SCAN took a single point at each one's top, and relaxed the ends of each, with all atoms free in a fixed lattice. It ran a climbing-image nudged elastic band of five inner images on 2 of them, and the one with about the lowest top is given, with a preference for the named bonds and for low ends. The screened hybrid HSE06 then relaxed that route's ends and band again. The values in the double range-separated hybrid HISS are single points on HSE06's structures. A charge's periodic images are removed by this study's own solution of Komsa and Pasquarello's model for layered dielectrics. A band edge is the bulk's in the same functional, lined up by the potential in its layer. Every functional's start, top and end were solved with a search for lower electronic states. This is one step at one site of one model, and another mechanism can be lower. The energies have no vibrations, tunnelling or temperature.", "known_errors": "Against 10 measured activation energies of H₂'s reaction with dangling bonds and of the H's loss, with zero-point terms, HSE06 was 0.35 eV off on average (16% of their size). That missed our marks, but beat predicting no change between like cases. The others' mean misses were: HISS 0.36 eV (17%), r²SCAN 0.39 eV (18%). At the Si and Ge of a channel, its barriers counted from H₂ in the gas were on average 0.33 eV too low (21%), and its energies to free an H atom 0.48 eV too high (18%). Some of the measured barriers count from H₂ dissolved in the oxide, which could move that first error by 0.1 eV (6%) either way. Those are all in Si, SiGe, SiC or SiO₂, and no other material's, passivant's or step's energy was checked. In 162 cases drawn at random, a wider search from another seed found a top over 0.1 eV lower in r²SCAN for 11, by up to 1.05 eV (65% of its barrier). In 124 cases, VASP's r²SCAN barrier on the same structures differed by 0.01 eV on average (0.9%). A site alone was relaxed once from the clean stack's structure, with no search for lower forms. ", "conventions": "The reaction energy is the end's less the start's. Each is this route's own local minimum, with the reactants or the products side by side, and their lowest form can lie well under it. Atoms keep their numbers in the clean stack, but for added ones and the site's own H, which follow those, and z runs across the layers. Each near atom is given in one periodic image, so a bond may cross the cell's edge. An IAO charge is an atom's charge in our DFT code's intrinsic atomic orbitals. This thin cell's gap is wider than the bulk's, so it can hold a carrier on atoms that it would leave in a thick layer.", "bonds_in_HSE06": {"broken": ["Si113–H233", "Si117–H233", "Si122–H232"], "formed": ["Si113–Si117", "H232–H233"]}, "barrier_eV": {"HSE06": 1.43, "HISS": 1.61, "r²SCAN": 1.38}, "reverse_barrier_eV": {"HSE06": 1.21, "HISS": 1.36, "r²SCAN": 1.14}, "reaction_energy_eV": {"HSE06": 0.21, "HISS": 0.25, "r²SCAN": 0.24}, "eV over the neutral dangling bond alone, H₂ in the gas and a hole at the valence edge of Si₀.₇₅Ge₀.₂₅": {"start": {"HSE06": -0.59, "HISS": -0.82, "r²SCAN": -0.35}, "top": {"HSE06": 0.84, "HISS": 0.79, "r²SCAN": 1.03}, "end": {"HSE06": -0.38, "HISS": -0.56, "r²SCAN": -0.11}}, "agreement_of_the_functionals": {"spread_of_the_barrier": "0.23 eV, or 16% of HSE06's barrier", "all_give_the_reaction_energy_one_sign": true}, "paths": {"HSE06": {"distance_along_it_angstrom": [0.0, 0.85, 1.79, 2.43, 3.15, 4.32, 4.59], "uncorrected_energy_eV": [0.0, 0.22, 1.41, 0.64, 0.3, 0.18, 0.17], "lengths_angstrom": {"Si113–Si117": [2.85, 2.86, 2.53, 2.41, 2.37, 2.35, 2.35], "Si113–H233": [1.58, 1.61, 1.88, 2.29, 2.68, 3.38, 3.34], "Si117–H233": [1.65, 1.62, 2.02, 2.47, 2.93, 3.73, 3.67], "Si122–H232": [1.47, 1.48, 1.63, 2.07, 2.16, 2.03, 2.04], "H232–H233": [3.16, 2.26, 1.11, 0.77, 0.76, 0.77, 0.77]}}, "r²SCAN": {"distance_along_it_angstrom": [0.0, 0.81, 1.78, 2.6, 3.41, 3.99, 4.8], "uncorrected_energy_eV": [0.0, 0.21, 1.36, 0.5, 0.25, 0.25, 0.2], "lengths_angstrom": {"Si113–Si117": [2.86, 2.86, 2.51, 2.39, 2.36, 2.36, 2.36], "Si113–H233": [1.59, 1.61, 1.87, 2.42, 2.79, 2.95, 3.34], "Si117–H233": [1.64, 1.63, 2.06, 2.64, 3.25, 3.4, 3.64], "Si122–H232": [1.47, 1.47, 1.63, 2.13, 2.16, 2.13, 2.08], "H232–H233": [3.14, 2.3, 1.12, 0.76, 0.76, 0.76, 0.76]}}}, "hydrogen's_vibrations_in_r²SCAN": {"moving_atoms_with_all_others_held": ["H232", "H233"], "harmonic_modes_per_cm": {"start": [578, 732, 830, 1048, 1799, 2249], "top": ["1173i", 575, 686, 934, 1177, 1680], "end": [304, 326, 399, 578, 839, 4098]}, "zero_point_energy_to_add_eV": {"barrier": {"H": -0.135, "D": -0.096}, "reverse_barrier": {"H": -0.092, "D": -0.065}, "reaction_energy": {"H": -0.043, "D": -0.03}}}, "rates": {"about": "Estimates as (kT/h) exp(−barrier/kT), with any zero-point term above, and with no entropy or tunnelling. They are for atoms that already lie as at that end, so the supply of a reactant isn't in them. A barrier under 0.15 eV has none, nor has a path with no top between its ends, or an end that is held or that lies over a dip. The isotope ratio is from the harmonic partition functions of the modes above. An error of 0.1 eV is a factor of 18 at 125 °C, and of 6 at 400 °C.", "forward at 125 °C": {"log10_per_second": {"HSE06": -3.5, "HISS": -5.8, "r²SCAN": -2.8}, "spread_in_decades": 3.0, "rate_over_that_with_D_for_every_moving_H": 3.2}, "forward at 400 °C": {"log10_per_second": {"HSE06": 3.5, "HISS": 2.1, "r²SCAN": 3.8}, "spread_in_decades": 1.7, "rate_over_that_with_D_for_every_moving_H": 2.1}, "reverse at 125 °C": {"log10_per_second": {"HSE06": -1.2, "HISS": -3.1, "r²SCAN": -0.3}, "spread_in_decades": 2.8, "rate_over_that_with_D_for_every_moving_H": 3.5}, "reverse at 400 °C": {"log10_per_second": {"HSE06": 4.8, "HISS": 3.7, "r²SCAN": 5.3}, "spread_in_decades": 1.6, "rate_over_that_with_D_for_every_moving_H": 2.5}}, "electrons_in_HSE06": {"gap of Si₀.₇₅Ge₀.₂₅, eV": 0.9, "start": {"iao_charges": {"H232": -0.14, "H233": -0.07, "Si122": 1.24, "Si113": 0.0, "Si117": 0.71}}, "top": {"iao_charges": {"H232": -0.08, "H233": 0.12, "Si122": 1.27, "Si113": -0.12, "Si117": 0.57}, "localised orbitals over the valence edge of Si₀.₇₅Ge₀.₂₅": [{"eV": 0.73, "spin": "both", "filling": 0.0, "largest_shares": {"H233": 0.14, "Si113": 0.11, "Si117": 0.1, "H232": 0.09}}]}, "end": {"iao_charges": {"H232": 0.05, "H233": 0.08, "Si122": 1.36, "Si113": -0.17, "Si117": 0.55}}}, "ends_in_HSE06": {"start": [{"atom": "H232", "bonds_angstrom": {"Si122": 1.468}}, {"atom": "H233", "bonds_angstrom": {"Si113": 1.584, "Si117": 1.647}, "bond_angles_degrees": [123.8]}, {"atom": "Si122", "bonds_angstrom": {"H232": 1.468, "O228": 1.611, "O189": 1.616, "Si113": 2.355}, "bond_angles_degrees": [103.4, 105.1, 108.6, 109.5, 114.7, 115.0]}, {"atom": "Si113", "bonds_angstrom": {"H233": 1.584, "Si122": 2.355, "Si118": 2.371, "Ge105": 2.422}, "bond_angles_degrees": [84.9, 100.7, 101.5, 110.1, 113.0, 134.9]}, {"atom": "Si117", "bonds_angstrom": {"O205": 1.621, "H233": 1.647, "Si119": 2.326, "Ge106": 2.343}, "bond_angles_degrees": [86.4, 99.6, 102.7, 111.8, 125.3, 128.6]}], "end": [{"atom": "H232", "bonds_angstrom": {"H233": 0.766}}, {"atom": "H233", "bonds_angstrom": {"H232": 0.766}}, {"atom": "Si122", "bonds_angstrom": {"O228": 1.582, "O189": 1.592, "Si113": 2.291}, "bond_angles_degrees": [116.8, 120.3, 122.4]}, {"atom": "Si113", "bonds_angstrom": {"Si122": 2.291, "Si117": 2.354, "Si118": 2.368, "Ge105": 2.432}, "bond_angles_degrees": [100.5, 100.6, 106.9, 111.9, 115.6, 121.2]}, {"atom": "Si117", "bonds_angstrom": {"O205": 1.649, "Si119": 2.336, "Si113": 2.354, "Ge106": 2.355}, "bond_angles_degrees": [100.3, 104.3, 109.1, 109.9, 115.9, 117.8]}]}, "near_atoms_in_HSE06_angstrom": {"start": {"H233": [-0.22, 0.01, -1.43], "H232": [0.1, 0.56, 1.66], "Si113": [1.13, 0.82, -1.23], "Si122": [1.45, 0.57, 1.09], "Si117": [-0.29, -1.64, -1.52], "O205": [-1.13, -1.94, -0.17], "O189": [2.21, -0.79, 1.53], "O193": [-1.13, 2.8, 0.09], "Si118": [-0.27, 2.74, -1.31], "O228": [2.21, 1.93, 1.51], "Si119": [1.45, -3.17, -1.39], "O202": [-0.5, -1.21, 3.55], "O186": [2.24, -3.0, 0.05], "Si137": [-1.76, -3.3, 0.49], "Ge106": [-1.69, -1.33, -3.37], "Si157": [3.12, -2.0, 0.99], "O175": [-2.68, -0.15, 2.83], "Ge105": [2.54, 0.59, -3.19], "O207": [-3.01, 2.34, 1.82], "Si155": [-2.25, 3.51, 1.0], "Si130": [-1.58, -0.09, 4.04], "Si108": [-3.01, 0.67, -3.07], "Si107": [-1.6, 2.55, -3.21], "O226": [4.29, -1.37, 0.09], "Si154": [2.96, 3.31, 1.12], "O163": [-1.26, 1.5, 4.2], "O161": [-1.05, -4.65, -0.06], "O227": [4.29, 2.88, 0.28], "Si112": [-0.03, -5.01, -1.3]}, "top, those over 0.1 Å from the start": {"H233": [0.0, 0.0, 0.0], "H232": [0.06, 0.33, 1.06], "Si113": [1.08, 0.72, -1.36], "Si122": [1.65, 0.58, 0.85], "Si117": [-0.2, -1.46, -1.37], "O228": [2.11, 1.94, 1.57], "Ge106": [-1.59, -1.25, -3.27]}, "end, those over 0.1 Å from the start": {"H233": [0.08, 0.19, 1.83], "H232": [-0.03, 0.88, 1.54], "Si113": [0.93, 0.61, -1.38], "Si122": [1.82, 0.56, 0.73], "Si117": [-0.17, -1.47, -1.44], "O205": [-1.05, -1.85, -0.1], "O193": [-1.1, 2.71, 0.15], "Ge106": [-1.62, -1.31, -3.29]}}, "other_routes_in_r²SCAN": ["Its top lies 0.09 eV over the given one's."], "run_times": ["r²SCAN relaxation in our DFT code (231 atoms): 51 s on 16 vCPUs (AMD EPYC).", "r²SCAN single point with a search for lower states in our DFT code, 5 runs (230 to 232 atoms): 105 to 397 s each on 16 vCPUs (AMD EPYC, Intel Xeon).", "sketches of the reaction's routes from a model of springs, 2 runs: 2 to 4 s each on 2 vCPUs (AMD EPYC).", "searches for saddles and their ends with a learned potential, and not DFT, 2 runs (232 atoms): 24 to 44 s each on one shared H100.", "r²SCAN single point in our DFT code, 4 runs (232 atoms): 39 to 95 s each on 16 vCPUs (AMD EPYC, Intel Xeon, Intel Xeon Platinum 8488C).", "r²SCAN relaxation of a reaction's end in our DFT code, 11 runs (230 to 232 atoms): 90 to 536 s each on 16 vCPUs (AMD EPYC, AMD EPYC 9755, Intel Xeon, Intel Xeon 6975P-C).", "r²SCAN elastic band in our DFT code, 5 runs (232 atoms): 836 to 1,184 s each on 16 vCPUs (AMD EPYC, Intel Xeon, Intel Xeon 6975P-C).", "HSE06 relaxation in our DFT code (231 atoms): 279 s on 16 vCPUs (AMD EPYC).", "HSE06 single point with a search for lower states in our DFT code, 2 runs (230 to 231 atoms): 31 to 38 s each on one H200.", "HSE06 relaxation of a reaction's end in our DFT code, 2 runs (232 atoms): 359 to 661 s each on 16 vCPUs (AMD EPYC, Intel Xeon).", "HSE06 elastic band in our DFT code (232 atoms): 4,998 s on 32 vCPUs (AMD EPYC 9755).", "HSE06 single point with a search for lower states in our DFT code, 3 runs (232 atoms): 33 to 39 s each on one H100.", "HSE06 relaxation of a reaction's end in our DFT code (230 atoms): 17 s on one H200.", "HISS single point with a search for lower states in our DFT code, 3 runs (232 atoms): 48 to 50 s each on one H100.", "HISS single point with a search for lower states in our DFT code, 2 runs (230 to 231 atoms): 48 to 55 s each on one H200.", "r²SCAN displacements of hydrogen in our DFT code, 3 runs (232 atoms): 422 to 576 s each on 16 vCPUs (Intel Xeon).", "search of the reaction's routes with the learned potential PET-MAD (232 atoms): 565 s on 16 vCPUs (AMD EPYC)."]}